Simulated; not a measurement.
{"formula": "SiO2", "space_group": "P3_221", "property": "point defect", "of": {"defect": "F on O's site"}, "method": {"name": "r²SCAN supercell at one k-point, searched from several starting structures in PBEsol, corrected for its size, and set against HSE06's band edges, with the energies of the states that are stable or nearly so from a larger supercell of 162 atoms", "program": "VASP 6.6.1, with our DFT code for the band edges and the permittivity, and pydefect 0.10.1 for the correction", "known_error": "Twenty donors' levels were 0.15 eV from measured ones on average, but the seven deeper than 0.1 eV were 0.4 off and the worst 1.4; formation energies were 0.5 eV off for Schottky and Frenkel pairs, nearly all in halides, and a like calculation of neutral oxygen vacancies was 0.8 eV off; those tests had no larger supercell."}, "notes": ["Charges from +1 to −1 were calculated, in a supercell of 72 atoms whose images lie 9.8 Å apart. There, at one mean-value k-point, away from Γ, VASP relaxed ten defect structures with PBEsol, and then, with r²SCAN, the best at each charge that the defect held. A relaxation stops, often at its first step in the second functional, once it is predicted to gain under 4 meV more in the first or 8 meV in the second, and that gain is counted. One that runs out of steps may have up to 50 meV left. The size correction (after Kumagai and Oba) uses a static permittivity of 4.4 to 4.6 by axis.", "The remaining notes are on the crystal's structure and ground state.", "The gap in r²SCAN is typically 20 to 30% too narrow, by our tests."], "caution": "Some of these results are doubtful; see the notes after them.", "values": {"host_band_gap_eV": 7.78, "stable_charges": [1, -1], "transition_levels": [{"charges": "+1/-1", "above_valence_band_eV": 5.22, "below_conduction_band_eV": 2.56}], "formation_energy_with_fermi_level_at_valence_band_top_eV": {"+1": -2.83, "0": 2.61, "-1": 7.62}, "formation_energy_with_fermi_level_in_mid_gap_eV": 1.06, "growth_for_these_energies": {"favours_the_defect": "most", "chemical_potentials_from_elements_at_0_K_eV": {"F": -4.26, "O": -4.53}, "in_equilibrium_with": ["elemental Si", "solid SiOF₂ from our own calculations"]}, "capture_of_a_carrier": {"charge_before": -1, "captures": "hole", "zero_phonon_line_eV": 5.01, "relaxation_energy_eV": 2.75, "mean_phonon_energy_meV": 62, "huang_rhys_factor": null, "classical_barrier_to_nonradiative_capture_eV": 0.47, "emission_peak_if_radiative_eV": 2.26, "emission_width_at_300_K_eV": 1.06}}, "structure": {"cell": {"a": 4.923, "c": 5.418}, "sites": [["Si", "3a", 0.4693, 0, "2/3"], ["O", "6c", 0.1448, 0.7315, 0.5483]], "relaxed_in": "r²SCAN", "starting_structure": "a measured one from the Crystallography Open Database"}, "ground_state": {"method": "r²SCAN", "program": "our DFT code", "energy_above_hull_meV_per_atom": 0, "magnetic_order": "none"}, "notes_on_the_results": {"notes": ["Aligned by the mean electrostatic potential, HSE06's valence-band top lies 0.88 eV below r²SCAN's, and its conduction-band bottom 0.30 eV above r²SCAN's, whose gap is 6.60 eV with the supercell's settings. Unless it is said below, a deep level stays put while those edges move, so its depth changes by that edge's shift.", "With r²SCAN, VASP also relaxed the states that are stable or nearly so in a larger supercell, of 162 atoms whose images lie 13.8 Å apart, and corrected them likewise. That changed their energies by 0.00 eV at +1, −0.04 eV at 0 and −0.08 eV at −1. The results include those changes, while the structures, the relaxation that follows a capture and any other state's energy are the first cell's. Counting from the valence-band top, the first cell alone gave (+1/−1) at 5.26 eV.", "The level (+1/−1) takes more than one electron at once (negative U), and there the charge 0 lies 0.22 eV higher.", "At a charge of +1, it has 2 Si at 1.74 to 1.78 Å, where O had 2 Si at 1.61 Å. At a charge of −1, it has 1 Si at 1.71 Å, where O had 2 Si at 1.61 Å, and lies 1.4 Å off the site.", "At a charge of −1 the defect can capture a hole from the valence-band top, which frees 5.01 eV. The atoms then move, by 11.6 amu^½ Å in mass-weighted distance, and give 2.75 eV to phonons, so the emission peaks at 2.26 eV. Of that relaxation, 0.37 eV is the correction for the cell's size, mostly for the ions' polarisation beyond it. The motion and its forces are only those within the cell. By the forces that set off that motion, the phonons' mean energy is 62 meV, and so the Huang–Rhys factor is 45. That makes the band 0.97 eV wide at half its height in the cold, and 1.06 eV at 300 K. The two states' parabolas cross 0.47 eV up, which is the classical barrier to capture without light. Any error in HSE06's gap passes into these energies. This capture is at the level (0/−1), 5.01 eV above the valence-band top and 2.77 eV below the conduction-band bottom. That isn't among the levels above, since the state at a charge of 0 misses being stable by 0.22 eV where it comes nearest. In that state, with one unpaired electron and 54% of the atoms' spin on one Si, it has 1 Si at 1.58 Å, where O had 2 Si at 1.61 Å, and one Si atom has moved 1.1 Å away from the defect's site. Stiff modes rule the phonons' mean energy, and far softer ones the atoms' motion, so that Huang–Rhys factor can't be trusted. The hole is taken from its band's edge, though by this method it first traps itself in this crystal, by 0.68 eV, which would lower the zero-phonon line by as much. In our tests in GaN, this method's emission peaks were 0.15 to 0.9 eV too low.", "F₂ and O₂ are taken as no richer than at 1000 K and 1 bar, and all else is at 0 K. With the Fermi level less than 2.83 eV above the valence-band top, or less than 0.16 eV below the conduction-band bottom, its energy is below zero, so it would form until it had pushed the Fermi level back.", "Only the nearest neighbours are listed, so longer bonds may be left out. HSE06 often makes so wide a gap too narrow, by a few tenths of an eV or, in the widest, by over 2 eV, so levels may lie further from one edge or both than is given, and one just inside the true gap may be missed. The edges' error also passes into the formation energies of charged states, and of those with a shallow or localised carrier."]}, "run_times": {"this_property": ["Our DFT code, r²SCAN single point (9 atoms, 5×5×5 k-mesh): 3 s on 4 vCPUs (AMD EPYC).", "Our DFT code, HSE06 single point with band energies (9 atoms, 4×4×4 k-mesh, bands at 3 k-points): 11 s on 16 vCPUs (AMD EPYC).", "Our DFT code, r²SCAN single point with band energies (9 atoms, 180 k-points, bands at 4 k-points): 4 s on 4 vCPUs (AMD EPYC).", "Our DFT code, r²SCAN DFPT Γ-point phonons, permittivity and Born charges with their ground state (9 atoms, 5×5×5 k-mesh, 5×5×5 k-mesh for the density and further k-points of its own for the field's response): 11 s on 16 vCPUs (AMD EPYC).", "pydefect, finite-size charge corrections, 12 runs: 2 to 3 s each on 4 vCPUs (AMD EPYC), summing to 29 s.", "Its runs, timed or not, include those on the perfect crystal, and any on an element, but not those behind its hull of competing phases."]}}